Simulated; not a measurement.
{"step": "CH3CHCH2* → CH3CHCH* + H*", "face": "δ-Ni₂Si(100)", "about": "Part of a network of reactions for the thermal atomic layer deposition of Ni2Si on itself. The slab was cut from the crystal at rev-vdW-DF2's lattice (a = 5.016, b = 3.715, c = 7.040 Å), and is 6.9 Å thick, with its lowest 44% of atoms held and Ni outermost. In rev-vdW-DF2 it had the lowest surface energy, by only 1 to 3%, of 57 endings of 9 low-index faces that aren't polar, each in its smallest cell, at chemical potentials midway between those of the film's equilibria with its two neighbouring solids. In rev-vdW-DF2's tests of this slab with Cl, CO and an adatom, a finer k-mesh than the energies' moved an energy of adsorption by up to 0.007 eV (0.5%), a wider cell (where the site was the same) by 0.009 eV (0.7%), and more held layers by 0.07 eV (5.0%), where the percentages are of those energies' mean size. The film is taken to be this form of the crystal, though it may grow in another, or be amorphous.", "method": "Plane-wave PAW DFT in our DFT code. rev-vdW-DF2 made the structures and vibrations, from starts that learned potentials proposed, and r²SCAN+rVV10, optB88-vdW and RPBE are single points on those structures. optB88-vdW is close kin to rev-vdW-DF2, so their agreement shows little, and RPBE has no dispersion, so it binds large fragments too weakly. A star marks what is adsorbed. Each fragment is alone in its cell on a clean face, where a film that grows is crowded and rough. Energies are electronic, with no zero-point energy unless they say so. The slab is Ni48Si24, with its lowest 32 atoms held, in a cell of 1.05 nm² by 25 Å, with a dipole correction. Its k-mesh is 2×2 shifted for structures and 3×3 for energies, which are extrapolated from a Gaussian smearing of 0.2 eV. Each energy had a search for lower electronic states. rev-vdW-DF2's also tested for a magnet, and the other methods have spin only where it found one. Wavenumbers are with the slab held still, so by the reduced mass the stretch of a bond to one of its atoms is too low, by up to about half where that atom is much the lighter. Reactants and products are each at their lowest found, and apart, from runs that aren't among those timed here. Free molecules and solids were relaxed in rev-vdW-DF2 too, in cells and meshes of their own, and each method has one cutoff for them and the slab. Atoms count as bonded within 1.22 times the sum of their covalent radii plus 0.1 Å, and hollows of different stacking aren't told apart.", "search": "The learned potential PET-MAD began 18 scans and 40 guesses with the bonds half made, and refined the lowest, which it also tried at 24 other places. Another learned potential climbed from 32 copies of the lowest tops. DFT tried 4 of the lowest paths, and a lower one may exist. Moves between sites and conformers are taken to be faster than the step. One calculator jumped between all these structures, which is the likely cause of any warning on its trajectory's energy.", "known_errors": ["Against 15 barriers of small molecules on Ru, Rh, Ir and NiAl, derived from measurements (three are those of functionals that match molecular beams, one of them RPBE), the mean absolute error was 0.41 eV (46% of the mean size) in rev-vdW-DF2, 0.50 (55%) in r²SCAN+rVV10, 0.35 (39%) in optB88-vdW and 0.16 (18%) in RPBE. On average rev-vdW-DF2 put the 7 from the gas 0.56 eV (77%) too low, the 5 splittings on the surface 0.29 eV (31%) too low and the 3 recombinations 0.28 eV (22%) too high. In rev-vdW-DF2, 29 differences between them of over 0.2 eV (0.87 on average) were 58% off, and 86% had the right sign. So rev-vdW-DF2 missed our pass mark (0.2 eV and 25%, with differences under 50% off and 85% right in sign). RPBE met it. Trends between faces are barely tested. No measured case had a halogen, a precursor or a large ligand, or was on Mo or a silicide.", "A random 162 steps were searched again on PET-MAD alone, about three times as hard and from another seed. In rev-vdW-DF2 its top was over 0.1 eV lower (about 14% of a typical barrier) in 24, and that much higher in 11. Only 10 of the lower ones were converged saddles that lead to the products, and those were at most 0.5 eV lower.", "As a test of the program alone, VASP made r²SCAN+rVV10 single points on the same structures for 1099 steps of smaller fragments without spin. Its barriers differed from our DFT code's by a mean 0.004 eV (0.6% of their mean size), and by at most 0.03."], "outcome": "The top is a saddle that was converged on DFT's forces, with a negative curvature along its mode. DFT relaxations from its two sides gave the structures before and after it. Those could stop at 0.05 eV/Å, so either may be a shelf and no true minimum.", "top_above_the_reactants_eV": {"rev-vdW-DF2": 0.93, "r²SCAN+rVV10": 0.9, "optB88-vdW": 1.02, "RPBE": 1.06, "range": "0.16 eV, 16% of their mean size (0.12 eV without RPBE)"}, "top_above_the_free_molecule_eV": {"rev-vdW-DF2": -0.45, "r²SCAN+rVV10": -0.65, "optB88-vdW": -0.35, "RPBE": 0.44, "range": "1.09 eV, 231% of their mean size (0.30 eV without RPBE)", "signs": "differ, but only by RPBE's"}, "reaction_energy_eV": {"rev-vdW-DF2": 0.47, "r²SCAN+rVV10": 0.42, "optB88-vdW": 0.54, "RPBE": 0.51, "range": "0.12 eV, 25% of their mean size (0.12 eV without RPBE)", "signs": "agree"}, "rates": {"about": "By transition-state theory, at kT/h over the highest in free energy of the top and the two sides, with no tunnelling, diffusion or count of equivalent paths. Where two fragments meet, a constant is per site, and is to be multiplied by both coverages. The adsorbate's atoms vibrate harmonically on a rigid slab, with imaginary modes and those under 50 cm⁻¹ raised to that, which understates the entropy of what is loosely bound.", "°C": [200, 300, 400], "forward": {"rev-vdW-DF2_zero_point_change_to_the_top_eV": -0.16, "rev-vdW-DF2_prefactor_over_the_top_at_300_°C_per_s": "3.2e+12", "log10_rate_constant_per_s": {"rev-vdW-DF2": [4.3, 5.8, 6.8], "r²SCAN+rVV10": [4.6, 6.0, 7.1], "optB88-vdW": [3.3, 5.0, 6.1], "RPBE": [2.9, 4.6, 5.9], "range": [1.7, 1.4, 1.2], "range_without_RPBE": [1.3, 1.0, 1.0]}}, "backward": {"rev-vdW-DF2_zero_point_change_to_the_top_eV": -0.02, "rev-vdW-DF2_prefactor_over_the_top_at_300_°C_per_s": "8.3e+12", "log10_rate_constant_per_s": {"rev-vdW-DF2": [8.2, 9.1, 9.7], "r²SCAN+rVV10": [8.0, 8.9, 9.5], "optB88-vdW": [7.9, 8.9, 9.5], "RPBE": [7.3, 8.3, 9.0], "range": [0.9, 0.8, 0.7], "range_without_RPBE": [0.3, 0.2, 0.2]}}, "from_the_gas": {"about": "Of an ideal gas that is trapped at every collision, and then either leaves or takes this step, on 15 sites a nm².", "collisions_per_site_and_s_at_10_Pa": [12000.0, 11000.0, 10000.0], "log10_chance_per_collision": {"rev-vdW-DF2": [0.0, -0.2, -0.4], "r²SCAN+rVV10": [0.0, 0.0, 0.0], "optB88-vdW": [-0.2, -0.7, -1.0], "RPBE": [-8.2, -7.4, -6.9], "range": [8.2, 7.4, 6.9], "range_without_RPBE": [0.2, 0.7, 1.0]}}}, "in_rev-vdW-DF2": {"apart": {"CH3CHCH2*": "C to 1 Ni (×2)", "CH3CHCH*": "C to 1 Ni and 1 Si; C to 1 Ni", "H*": "H to 2 Ni"}, "along_the_path": {"before": {"eV_against_the_top_on_the_structures_mesh": -0.92, "parting_C1–H2_Å": 1.09, "bonded": "C to 1 Ni (×2)"}, "top": {"eV_against_the_top_on_the_structures_mesh": 0.0, "parting_C1–H2_Å": 1.86, "bonded": "C to 2 Ni; H to 1 Ni; C to 1 Ni"}, "after": {"eV_against_the_top_on_the_structures_mesh": -0.24, "parting_C1–H2_Å": 2.6, "bonded": "C to 2 Ni and 1 Si; H to 1 Ni and 1 Si; C to 1 Ni"}}, "at_the_top": {"bonds_to_the_slab_Å": {"C1–Ni(s)": [1.97, 2.13], "H2–Ni(s)": [1.47], "C4–Ni(s)": [2.08]}, "own_bonds_Å": {"C1–H3": 1.1, "C1–C4": 1.41, "C4–H5": 1.1, "C4–C6": 1.51, "C6–H7": 1.1, "C6–H8": 1.1, "C6–H9": 1.1}, "bader_charge_e": -0.3, "bader_charges_e": {"C1": -0.28, "H2": -0.07, "H3": 0.05, "C4": -0.09, "H5": 0.02, "C6": 0.03, "H7": 0.01, "H8": 0.01, "H9": 0.01}, "work_function_eV": {"clean": 4.95, "with_it": 4.55}, "d_band_centre_of_the_bonded_atoms_when_clean_eV": -1.33, "largest_move_of_a_slab_atom_Å": 0.38, "wavenumbers_cm-1": "453i 63 124 181 219 256 288 302 430 568 821 886 937 1005 1030 1165 1213 1352 1381 1425 1443 1932 2915 2982 2993 3005 3022", "structure_Å": "C1 0.00 0.00 1.30; H2 -1.68 0.76 1.51; H3 0.71 0.69 1.78; C4 -0.04 -1.31 1.82; H5 -0.96 -1.89 1.67; C6 0.79 -1.74 3.00; H7 1.06 -2.80 2.93; H8 0.23 -1.60 3.94; H9 1.72 -1.16 3.07; Ni(s) -1.28 0.88 0.09; Ni(s) 1.08 -1.36 0.07"}}, "notes": ["No barrier was sought between the gas and its adsorbed state."], "run_times": ["a search for a fragment's poses with the learned potential PET-MAD (81 atoms): 668 s on 16 vCPUs (AMD EPYC).", "a search for a step's saddles with the learned potential PET-MAD (81 atoms): 951 s on 16 vCPUs (AMD EPYC).", "rev-vdW-DF2 search for a saddle and its ends in our DFT code, with the learned potential PET-MAD choosing the steps, 2 runs (81 atoms): 712 to 851 s each on 16 vCPUs (AMD EPYC).", "rev-vdW-DF2 relaxation of a slab in our DFT code (72 atoms): 23 s on 16 vCPUs (AMD EPYC).", "rev-vdW-DF2 single point on a slab in our DFT code, with a search for lower electronic states, 3 runs (72 to 81 atoms): 17 to 279 s each on 16 vCPUs (AMD EPYC).", "r²SCAN+rVV10 single point on a slab in our DFT code, with a search for lower electronic states, 2 runs (72 to 81 atoms): 100 to 137 s each on 16 vCPUs (AMD EPYC).", "optB88-vdW single point on a slab in our DFT code, with a search for lower electronic states, 2 runs (72 to 81 atoms): 37 to 42 s each on 16 vCPUs (AMD EPYC).", "RPBE single point on a slab in our DFT code, with a search for lower electronic states, 2 runs (72 to 81 atoms): 30 to 54 s each on 16 vCPUs (AMD EPYC).", "searches for saddles and their ends with a learned potential, and not DFT (81 atoms): 33 s on one shared H100.", "rev-vdW-DF2 force constants of an adsorbate by finite differences in our DFT code, 2 runs (81 atoms): 329 to 334 s each on 16 vCPUs (AMD EPYC)."]}